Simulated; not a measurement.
{"formula": "MgAsSe3", "space_group": "R-3", "property": "refractive index and optical absorption", "method": {"name": "r²SCAN+rVV10 by independent particles, moved to HSE06's gap, without excitons, local fields, phonons or spin–orbit coupling", "program": "dft", "known_error": "In our tests on 54 crystals with direct gaps over 1.2 eV, it missed the refractive index measured below the gap by 3% on average, while Abbe numbers were about a quarter too high, and absorption near the edge was often only half the measured."}, "notes": ["Local fields would lower the index and the absorption most for light polarised perpendicular to its layers. In our tests on four layered semiconductors, that index less the one within the layers was 0.2 to 0.6 too high, so a large birefringence may be half the real one, and a small one many times too small or of the wrong sign.", "The onsets share the error of HSE06's gap. In our tests on 150 semiconductors to which it gave 1 to 4 eV, HSE06 missed the measured gap by 0.3 eV on average, and was up to about 1 eV too narrow in ionic ones.", "Coordinates of k are in the reciprocal axes of the conventional cell.", "The remaining notes are on the crystal's structure and ground state.", "The gap in r²SCAN+rVV10 is typically 20 to 30% too narrow, by our tests."], "values": {"refractive_index_at_long_wavelengths": 2.7, "electronic_permittivity": 7.29, "refractive_index_at_589_nm": 3.02, "refractive_index_at_589_nm_by_polarisation": {"across c": 3.19, "along c": 2.66}, "birefringence_at_long_wavelengths": 0.437, "birefringence_at_589_nm": 0.53, "abbe_number": null, "onset_of_direct_absorption_at_1_per_μm_eV": 2.59, "onset_above_band_gap_eV": 0.27, "onset_of_direct_absorption_at_10_per_μm_eV": 2.71, "direct_absorption_at_589_nm_per_μm": 0, "efficiency_of_an_ideal_solar_cell_0.5_μm_thick_by_direct_absorption_percent": 10.7}, "structure": {"cell": {"a": 6.5, "c": 20.369}, "sites": [["Mg", "6c", 0, 0, 0.1672], ["As", "6c", 0, 0, 0.4405], ["Se", "18f", 0.0018, 0.3468, 0.5861]], "relaxed_in": "r²SCAN+rVV10", "starting_structure": "a calculated one from the Alexandria database"}, "ground_state": {"method": "r²SCAN+rVV10", "program": "dft", "energy_above_hull_meV_per_atom": 53, "magnetic_order": "none"}, "notes_on_the_results": {"notes": ["Every transition is moved up by 0.63 eV, which makes the least direct gap 2.41 eV, as in HSE06. The band gap in HSE06 is 2.32 eV, and without phonons nothing is absorbed between the two.", "The transition across r²SCAN+rVV10's least direct gap, at a point near k = (0.68, −0.34, 0.35), is weak: its Kane energy 2|p|²/m is 0.03 eV, as a mean over polarisations (0.04 across c and 0.00 along c). The first transition at that point whose mean Kane energy is 1 eV or more lies 1.71 eV higher.", "The polarisations' onsets lie close together: their spread, from where one reaches 1 per μm to where all do, is 0.04 eV.", "Up to 9 eV, the mean ε₂, smoothed, has 5 peaks, of which the lowest in energy and the most prominent are 7.5 at 3.2 eV, 10 at 4.8 eV, 7.6 at 6.3 eV and 9.2 at 7.2 eV.", "The mean index rises by 0.4676 from 656 to 486 nm, for an Abbe number of 4.3, which doesn't count, since the crystal absorbs at or near those wavelengths.", "Sunlight (AM1.5G) offers 8.6 mA/cm² above the band gap of 2.32 eV, of which a film 500 nm thick on a mirror, with no reflection at its front, absorbs 5.8 by direct transitions. With only the radiative loss of a perfect absorber with that gap, a film's efficiency would be 10.7%."]}, "run_times": {"this_property": ["HSE06 single point with band energies (10 atoms, 50 k-points, bands at 8 k-points): 33 s on 16 vCPUs (AMD EPYC).", "r²SCAN+rVV10 single point with independent-particle optics, 2 runs (10 atoms, 81 k-points): 26 s (1 k-point for the optics, 18 empty bands) and 5.4 min (46 empty bands) on 4 vCPUs (AMD EPYC).", "Together these used 32 vCPU-minutes."]}}